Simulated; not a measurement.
{"subject": "A step of wet etching: the Si–N bond of SiF₂–NH in the ring SiF₂NH(SiH₂NH)₂, attacked in water by water, helped by H₃PO₄, with 3 further water molecules", "context": "The cluster is a free molecule that stands for one site of silicon nitride, with no lattice to hold it. The etchant is met in hot phosphoric acid. Clusters and etchants are crossed systematically, so this needn't be a workable etch, and one step's rate isn't a film's etch rate.", "cluster_smiles": "F[Si:1]1(F)N[SiH2]N[SiH2][NH:2]1", "etchant_smiles": "[OH2:3].OP(O)(O)=O", "numbered_atoms": "1 is the centre, 2 leaves it, and 3 or an atom like it attacks. Protons on N, O, S and halogens are free to move, so the names are of the starting forms.", "total_charge": 0, "method": {"search": "A learned potential (OrbMol-v2), with a correction for the solvent that we fitted to DFT, searched at random for the complexes, intermediates and saddles, with protons passing directly or by way of the other molecules. It kept only paths on which the named etchant breaks the named bond, though a water may bind the centre too, and which leave the cluster's other bonds whole. So an attack by another of the molecules, on another bond or on a capping group may be faster. Most of that search ran on a quicker network that we taught to copy the potential, which then refined the lowest. All structures are closed shells, so no path by way of radicals, or of the solid's own electrons and holes, was searched.", "structures_and_vibrations": "B3LYP-D4 in PySCF, in a C-PCM continuum of water with SMD's radii (but at least 2 Å for metals), then converged the lowest candidates, followed each saddle downhill to both its ends by relaxations in short steps, and gave the vibrations, by differences of its forces. Its basis is def2-SVP on H to F, and def2-TZVP on heavier atoms without the main groups' f functions, with diffuse functions on N, chalcogens and halogens. Every structure, vibration and energy here is from DFT or beyond. ", "energies": "Final energies are single points by PySCF, in the def2-TZVPD basis with density fitting, in SMD's continuum of water at 25 °C, with SMD18's radii for Br and I and at least 2 Å for each metal. Elements past Kr have def2's scalar-relativistic core potentials, and there is no other relativity, no spin–orbit coupling and no counterpoise correction. The second continuum is C-PCM, with 1.2 times the van der Waals radii (1.32 Å for H, and at least 2.4 Å for metals) and no surface tensions. The values in a vacuum are on the same structures. There most ions with two or more negative charges don't bind their last electrons, which only the basis holds in. CCSD(T) is a composite estimate of its basis limit in a vacuum, with ωB97M-V's solvation energy added: Hartree–Fock in quadruple zeta, MP2's correlation extrapolated from triple and quadruple zeta (both by PySCF), and Psi4's DLPNO-CCSD(T) less its local MP2 in triple zeta, with its normal cut-offs, but for a tight one on pairs and looser ones on triples. The bases are jun-cc-pV(n+d)Z for H, B to F and Al to Cl, cc-pwCVnZ for the d block, and aug-cc-pwCVnZ less its highest diffuse shell for the heavier p block, with core potentials from Cu on. The d block's outer cores and the heavier p block's d shells are correlated, and other cores are frozen. On 14 small reactions of ours, the local approximation was 0.014 eV (0.6% of their mean size) from canonical CCSD(T) on average, and at most 0.04 eV (3%), and bound every complex a little too weakly.", "charges_and_bond_orders": "Charges, Wiberg's bond orders (both in intrinsic atomic orbitals) and frontier levels are ωB97M-V's in SMD. Atoms are numbered by their lines in that point's own structure, and angles are in degrees.", "free_energies": "A free energy adds to each method's energy the zero-point and thermal terms of a rigid rotor and harmonic oscillator, with Grimme's free-rotor entropy for soft modes, at 1 mol/L. Each state is the lowest arrangement that was found for it, with no symmetry number or entropy of conformers, so values are for one bond. Changes of conformer and of hydrogen bonds, the moves of protons away from an intermediate's centre or within the reactants' and products' complexes, and a metal's uptake of water are all taken to be fast.", "barriers_and_rates": "The barrier is the largest rise in free energy along the path, from the separate reactants, their complex, or any intermediate that is reached before that rise's top. B3LYP-D4, with estimated thermal terms, judges which minima off the path are so reached. But where such a minimum seemed deep enough to raise the barrier, and its way in lay within about 30 kJ/mol of that top, ωB97M-V at 25 °C settles it for all methods. Every method's barrier is along the path that is lowest by ωB97M-V, which needn't be its own lowest. Rates are Eyring's, with no tunnelling or recrossing. The continuum is that of pure water at 25 °C at every temperature, which is a rough stand-in for a hot or concentrated bath, and its own entropy is counted in the energy. Bringing molecules together costs a gas's entropy here, so a barrier from the separate reactants probably grows too fast with temperature, by roughly 15 kJ/mol in 100 K, and these rates give no reliable activation energy."}, "known_errors": "These calculations missed their check against measurements, in every method. On 31 measured rates of molecules in water, ωB97M-V's barriers are 13 kJ/mol (17%) off on average, which is over a hundredfold in rate. It orders 49 of 53 clearly different pairs of molecules' rates rightly, but its differences are about as far off as the measured ones are large. Against 19 etch rates of Si, Ge and their compounds, each taken as one site's barrier, it's 27 kJ/mol (30%) off, and orders only 16 of 21 clear pairs rightly, so it doesn't predict selectivities. Its 22 activation energies are 30 kJ/mol (51%) too low on average. No molecule tested an oxidation, fluoride's attack on Si, or any bond of Si or Ge but Si–O, and nothing tested HfO₂, ZrO₂, a low-k film or any III–V compound but AlN. For Si–N bonds, ωB97M-V's barriers are 38 kJ/mol (40%) too low on average against six etch rates of silicon nitride, and they wrongly make it faster than silica in dilute HF. Water's own path also runs in such a bath, so a barrier above water's doesn't mean that this etchant slows the step. In our own tests, three new searches in place of the one, with an earlier and less thorough way of following them up, moved 102 barriers by 4 kJ/mol (6%) on average, 13 of them by over 10, and by at most 26. Converging and vibrating the structures again in a triple-zeta basis on every atom moved 21 smaller cases' barriers by 1.2 kJ/mol (1.4%) on average, and by at most 4. The forces leave out the grid's response. Adding it, on a finer grid, moved 34 structures' free energies by 0.3 kJ/mol on average (0.4% of a typical barrier), and by at most 3.", "separate_reactants": {"about": "The zero of every level is the cluster alone at 1 mol/L, and the etchant together with its waters at 1 mol/L, each in the continuum.", "cluster": {"centre": "Si2", "centre's_charge": 1.97, "centre's_neighbours": [{"atoms": "Si2–N8", "group": "NH(Si), which leaves", "length_ang": 1.686, "bond_order": 0.83, "charge": -1.22, "hydrogen_bonds_accepted": 0}, {"atoms": "Si2–F1", "group": "F", "length_ang": 1.616, "bond_order": 0.62, "charge": -0.58, "hydrogen_bonds_accepted": 0, "angle_from_the_leaving_atom": 112}, {"atoms": "Si2–F3", "group": "F", "length_ang": 1.614, "bond_order": 0.63, "charge": -0.58, "hydrogen_bonds_accepted": 0, "angle_from_the_leaving_atom": 110}, {"atoms": "Si2–N4", "group": "NH(Si)", "length_ang": 1.685, "bond_order": 0.83, "charge": -1.22, "hydrogen_bonds_accepted": 0, "angle_from_the_leaving_atom": 111}], "highest_filled_eV": -9.753, "lowest_empty_eV": 0.739, "imaginary_modes_counted_as_real_per_cm": ["31i", "10i"]}, "etchant_with_its_waters": {"molecules": "H₃PO₄ + 4 H₂O", "highest_filled_eV": -11.133}}, "mechanism": "associative: the centre takes a new group, and the bond breaks afterwards", "lowest_path_found": [{"point": "the reactants' complex", "molecules": "Si₃H₇N₃F₂ + H₃PO₄ + 4 H₂O", "free_energy_at_25_C_kJ_per_mol": {"ωB97M-V": 33.4, "PBE0-D3(BJ)": 25.0, "r²SCAN-D4": 24.9, "LC-ωPBE-D3(BJ)": 28.1, "ωB97M-V in C-PCM": 39.1}, "energy_without_thermal_terms_by_ωB97M-V_kJ_per_mol": -32.9, "centre": "Si2", "centre's_charge": 1.96, "centre's_neighbours": [{"atoms": "Si2–N8", "group": "NH(Si), which leaves", "length_ang": 1.684, "bond_order": 0.83, "charge": -1.21, "hydrogen_bonds_accepted": 0}, {"atoms": "Si2–F1", "group": "F", "length_ang": 1.611, "bond_order": 0.63, "charge": -0.58, "hydrogen_bonds_accepted": 0, "angle_from_the_leaving_atom": 113}, {"atoms": "Si2–F3", "group": "F", "length_ang": 1.606, "bond_order": 0.64, "charge": -0.57, "hydrogen_bonds_accepted": 0, "angle_from_the_leaving_atom": 110}, {"atoms": "Si2–N4", "group": "NH(Si)", "length_ang": 1.697, "bond_order": 0.8, "charge": -1.21, "hydrogen_bonds_accepted": 1, "angle_from_the_leaving_atom": 111}]}, {"point": "saddle 1", "what": "Between the two ends of its descents, Si2–O14 forms.", "unstable_mode_per_cm": "28i", "that_mode_mostly_changes": ["Si2–O14"], "free_energy_at_25_C_kJ_per_mol": {"ωB97M-V": 43.7, "PBE0-D3(BJ)": 44.6, "r²SCAN-D4": 43.5, "LC-ωPBE-D3(BJ)": 40.4, "ωB97M-V in C-PCM": 43.5}, "energy_without_thermal_terms_by_ωB97M-V_kJ_per_mol": -30.6, "centre": "Si2", "centre's_charge": 1.93, "centre's_neighbours": [{"atoms": "Si2–N8", "group": "NH(Si), which leaves", "length_ang": 1.719, "bond_order": 0.76, "charge": -1.19, "hydrogen_bonds_accepted": 1}, {"atoms": "Si2–F1", "group": "F", "length_ang": 1.613, "bond_order": 0.62, "charge": -0.58, "hydrogen_bonds_accepted": 0, "angle_from_the_leaving_atom": 114}, {"atoms": "Si2–F3", "group": "F", "length_ang": 1.629, "bond_order": 0.6, "charge": -0.6, "hydrogen_bonds_accepted": 0, "angle_from_the_leaving_atom": 104}, {"atoms": "Si2–N4", "group": "NH(Si)", "length_ang": 1.697, "bond_order": 0.81, "charge": -1.2, "hydrogen_bonds_accepted": 0, "angle_from_the_leaving_atom": 116}, {"atoms": "Si2–O14", "group": "O(P)", "length_ang": 2.449, "bond_order": 0.12, "charge": -0.99, "hydrogen_bonds_accepted": 0, "angle_from_the_leaving_atom": 76}]}, {"point": "intermediate 1", "what": "an adduct", "molecules": "Si₃H₁₀PN₃O₄F₂ + 4 H₂O", "free_energy_at_25_C_kJ_per_mol": {"ωB97M-V": 31.6, "PBE0-D3(BJ)": 25.3, "r²SCAN-D4": 25.3, "LC-ωPBE-D3(BJ)": 21.2, "ωB97M-V in C-PCM": 31.6}, "energy_without_thermal_terms_by_ωB97M-V_kJ_per_mol": -46.6, "centre": "Si2", "centre's_charge": 1.88, "centre's_neighbours": [{"atoms": "Si2–N8", "group": "NH(Si), which leaves", "length_ang": 1.738, "bond_order": 0.73, "charge": -1.17, "hydrogen_bonds_accepted": 1}, {"atoms": "Si2–F1", "group": "F", "length_ang": 1.633, "bond_order": 0.61, "charge": -0.58, "hydrogen_bonds_accepted": 0, "angle_from_the_leaving_atom": 121}, {"atoms": "Si2–F3", "group": "F", "length_ang": 1.677, "bond_order": 0.54, "charge": -0.63, "hydrogen_bonds_accepted": 0, "angle_from_the_leaving_atom": 96}, {"atoms": "Si2–N4", "group": "NH(Si)", "length_ang": 1.743, "bond_order": 0.72, "charge": -1.17, "hydrogen_bonds_accepted": 1, "angle_from_the_leaving_atom": 117}, {"atoms": "Si2–O14", "group": "O(P)", "length_ang": 1.929, "bond_order": 0.36, "charge": -0.97, "hydrogen_bonds_accepted": 0, "angle_from_the_leaving_atom": 85}]}, {"point": "saddle 2", "what": "Between the two ends of its descents, H25 moves from O9 to N4.", "unstable_mode_per_cm": "898i", "that_mode_mostly_changes": ["N4–H25", "O9–H25"], "free_energy_at_25_C_kJ_per_mol": {"ωB97M-V": 34.3, "PBE0-D3(BJ)": 27.7, "r²SCAN-D4": 25.8, "LC-ωPBE-D3(BJ)": 22.1, "ωB97M-V in C-PCM": 39.2}, "energy_without_thermal_terms_by_ωB97M-V_kJ_per_mol": -36.0, "centre": "Si2", "centre's_charge": 1.89, "centre's_neighbours": [{"atoms": "Si2–N8", "group": "NH(Si), which leaves", "length_ang": 1.732, "bond_order": 0.76, "charge": -1.17, "hydrogen_bonds_accepted": 1}, {"atoms": "Si2–F1", "group": "F", "length_ang": 1.633, "bond_order": 0.61, "charge": -0.58, "hydrogen_bonds_accepted": 0, "angle_from_the_leaving_atom": 123}, {"atoms": "Si2–F3", "group": "F", "length_ang": 1.68, "bond_order": 0.54, "charge": -0.63, "hydrogen_bonds_accepted": 0, "angle_from_the_leaving_atom": 95}, {"atoms": "Si2–N4", "group": "NH(Si)", "length_ang": 1.788, "bond_order": 0.63, "charge": -1.09, "hydrogen_bonds_accepted": 1, "angle_from_the_leaving_atom": 120}, {"atoms": "Si2–O14", "group": "O(P)", "length_ang": 1.854, "bond_order": 0.41, "charge": -0.98, "hydrogen_bonds_accepted": 0, "angle_from_the_leaving_atom": 86}], "other_changing_bonds": [{"atoms": "N4–H25", "length_ang": 1.349, "bond_order": 0.37}, {"atoms": "O9–H25", "length_ang": 1.184, "bond_order": 0.46}], "other_imaginary_modes_counted_as_real_per_cm": ["29i"]}, {"point": "intermediate 2", "what": "an adduct", "molecules": "Si₃H₁₀PN₃O₄F₂ + 4 H₂O", "free_energy_at_25_C_kJ_per_mol": {"ωB97M-V": 8.0, "PBE0-D3(BJ)": 7.3, "r²SCAN-D4": 7.3, "LC-ωPBE-D3(BJ)": -0.1, "ωB97M-V in C-PCM": 12.2}, "energy_without_thermal_terms_by_ωB97M-V_kJ_per_mol": -72.1, "centre": "Si2", "centre's_charge": 1.91, "centre's_neighbours": [{"atoms": "Si2–N8", "group": "NH(Si), which leaves", "length_ang": 1.726, "bond_order": 0.77, "charge": -1.18, "hydrogen_bonds_accepted": 1}, {"atoms": "Si2–F1", "group": "F", "length_ang": 1.63, "bond_order": 0.62, "charge": -0.58, "hydrogen_bonds_accepted": 0, "angle_from_the_leaving_atom": 125}, {"atoms": "Si2–F3", "group": "F", "length_ang": 1.676, "bond_order": 0.54, "charge": -0.63, "hydrogen_bonds_accepted": 0, "angle_from_the_leaving_atom": 96}, {"atoms": "Si2–N4", "group": "NH₂(Si)", "length_ang": 1.849, "bond_order": 0.55, "charge": -0.96, "hydrogen_bonds_accepted": 0, "angle_from_the_leaving_atom": 118}, {"atoms": "Si2–O14", "group": "O(P)", "length_ang": 1.802, "bond_order": 0.46, "charge": -0.98, "hydrogen_bonds_accepted": 0, "angle_from_the_leaving_atom": 88}]}, {"point": "saddle 3", "what": "Between the two ends of its descents, Si2–O16 forms.", "unstable_mode_per_cm": "74i", "that_mode_mostly_changes": ["Si2–O16"], "free_energy_at_25_C_kJ_per_mol": {"ωB97M-V": 38.2, "PBE0-D3(BJ)": 41.8, "r²SCAN-D4": 36.1, "LC-ωPBE-D3(BJ)": 36.5, "ωB97M-V in C-PCM": 41.7}, "energy_without_thermal_terms_by_ωB97M-V_kJ_per_mol": -39.5, "centre": "Si2", "centre's_charge": 1.9, "centre's_neighbours": [{"atoms": "Si2–N8", "group": "NH(Si), which leaves", "length_ang": 1.739, "bond_order": 0.72, "charge": -1.19, "hydrogen_bonds_accepted": 1}, {"atoms": "Si2–F1", "group": "F", "length_ang": 1.677, "bond_order": 0.55, "charge": -0.6, "hydrogen_bonds_accepted": 1, "angle_from_the_leaving_atom": 99}, {"atoms": "Si2–F3", "group": "F", "length_ang": 1.655, "bond_order": 0.57, "charge": -0.59, "hydrogen_bonds_accepted": 0, "angle_from_the_leaving_atom": 108}, {"atoms": "Si2–N4", "group": "NH₂(Si)", "length_ang": 1.943, "bond_order": 0.46, "charge": -0.94, "hydrogen_bonds_accepted": 0, "angle_from_the_leaving_atom": 97}, {"atoms": "Si2–O10", "group": "O(P)", "length_ang": 1.695, "bond_order": 0.61, "charge": -0.97, "hydrogen_bonds_accepted": 0, "angle_from_the_leaving_atom": 110}, {"atoms": "Si2–O16", "group": "OH₂", "length_ang": 2.938, "bond_order": 0.06, "charge": -0.8, "hydrogen_bonds_accepted": 1, "angle_from_the_leaving_atom": 169}]}, {"point": "intermediate 3", "what": "an adduct", "molecules": "Si₃H₁₂PN₃O₅F₂ + 3 H₂O", "free_energy_at_25_C_kJ_per_mol": {"ωB97M-V": 6.6, "PBE0-D3(BJ)": 9.8, "r²SCAN-D4": 3.1, "LC-ωPBE-D3(BJ)": -0.2, "ωB97M-V in C-PCM": 11.9}, "energy_without_thermal_terms_by_ωB97M-V_kJ_per_mol": -81.4, "centre": "Si2", "centre's_charge": 1.85, "centre's_neighbours": [{"atoms": "Si2–N8", "group": "NH(Si), which leaves", "length_ang": 1.779, "bond_order": 0.66, "charge": -1.2, "hydrogen_bonds_accepted": 0}, {"atoms": "Si2–F1", "group": "F", "length_ang": 1.711, "bond_order": 0.5, "charge": -0.61, "hydrogen_bonds_accepted": 1, "angle_from_the_leaving_atom": 176}, {"atoms": "Si2–F3", "group": "F", "length_ang": 1.69, "bond_order": 0.51, "charge": -0.64, "hydrogen_bonds_accepted": 0, "angle_from_the_leaving_atom": 92}, {"atoms": "Si2–N4", "group": "NH₂(Si)", "length_ang": 1.975, "bond_order": 0.44, "charge": -0.93, "hydrogen_bonds_accepted": 0, "angle_from_the_leaving_atom": 97}, {"atoms": "Si2–O10", "group": "O(P)", "length_ang": 1.777, "bond_order": 0.5, "charge": -0.98, "hydrogen_bonds_accepted": 0, "angle_from_the_leaving_atom": 90}, {"atoms": "Si2–O16", "group": "OH₂", "length_ang": 1.885, "bond_order": 0.42, "charge": -0.69, "hydrogen_bonds_accepted": 0, "angle_from_the_leaving_atom": 91}]}, {"point": "saddle 4", "what": "Between the two ends of its descents, H24 moves from O15 to N8 and H31 moves from O16 to O15.", "unstable_mode_per_cm": "593i", "that_mode_mostly_changes": ["O16–H31", "O15–H31"], "free_energy_at_25_C_kJ_per_mol": {"ωB97M-V": 20.6, "PBE0-D3(BJ)": 19.5, "r²SCAN-D4": 11.8, "LC-ωPBE-D3(BJ)": 9.5, "ωB97M-V in C-PCM": 27.2}, "energy_without_thermal_terms_by_ωB97M-V_kJ_per_mol": -62.4, "centre": "Si2", "centre's_charge": 1.84, "centre's_neighbours": [{"atoms": "Si2–N8", "group": "NH(Si), which leaves", "length_ang": 1.806, "bond_order": 0.64, "charge": -1.18, "hydrogen_bonds_accepted": 1}, {"atoms": "Si2–F1", "group": "F", "length_ang": 1.727, "bond_order": 0.49, "charge": -0.61, "hydrogen_bonds_accepted": 1, "angle_from_the_leaving_atom": 178}, {"atoms": "Si2–F3", "group": "F", "length_ang": 1.687, "bond_order": 0.52, "charge": -0.64, "hydrogen_bonds_accepted": 0, "angle_from_the_leaving_atom": 93}, {"atoms": "Si2–N4", "group": "NH₂(Si)", "length_ang": 1.973, "bond_order": 0.44, "charge": -0.93, "hydrogen_bonds_accepted": 0, "angle_from_the_leaving_atom": 93}, {"atoms": "Si2–O10", "group": "O(P)", "length_ang": 1.783, "bond_order": 0.48, "charge": -0.97, "hydrogen_bonds_accepted": 0, "angle_from_the_leaving_atom": 88}, {"atoms": "Si2–O16", "group": "OH₂", "length_ang": 1.852, "bond_order": 0.46, "charge": -0.74, "hydrogen_bonds_accepted": 1, "angle_from_the_leaving_atom": 95}], "other_changing_bonds": [{"atoms": "O15–H31", "length_ang": 1.208, "bond_order": 0.42}, {"atoms": "O16–H31", "length_ang": 1.206, "bond_order": 0.42}]}, {"point": "intermediate 4", "what": "an adduct", "molecules": "Si₃H₁₂PN₃O₅F₂ + 3 H₂O", "free_energy_at_25_C_kJ_per_mol": {"ωB97M-V": -40.4, "PBE0-D3(BJ)": -35.6, "r²SCAN-D4": -41.8, "LC-ωPBE-D3(BJ)": -47.5, "ωB97M-V in C-PCM": -40.5}, "energy_without_thermal_terms_by_ωB97M-V_kJ_per_mol": -126.1, "centre": "Si2", "centre's_charge": 1.85, "centre's_neighbours": [{"atoms": "Si2–N8", "group": "NH₂(Si), which leaves", "length_ang": 1.96, "bond_order": 0.45, "charge": -0.95, "hydrogen_bonds_accepted": 0}, {"atoms": "Si2–F1", "group": "F", "length_ang": 1.704, "bond_order": 0.49, "charge": -0.61, "hydrogen_bonds_accepted": 0, "angle_from_the_leaving_atom": 88}, {"atoms": "Si2–F3", "group": "F", "length_ang": 1.706, "bond_order": 0.5, "charge": -0.6, "hydrogen_bonds_accepted": 1, "angle_from_the_leaving_atom": 177}, {"atoms": "Si2–N4", "group": "NH₂(Si)", "length_ang": 1.945, "bond_order": 0.47, "charge": -0.94, "hydrogen_bonds_accepted": 0, "angle_from_the_leaving_atom": 90}, {"atoms": "Si2–O10", "group": "O(P)", "length_ang": 1.762, "bond_order": 0.52, "charge": -0.99, "hydrogen_bonds_accepted": 0, "angle_from_the_leaving_atom": 89}, {"atoms": "Si2–O16", "group": "OH", "length_ang": 1.738, "bond_order": 0.59, "charge": -0.87, "hydrogen_bonds_accepted": 1, "angle_from_the_leaving_atom": 89}]}, {"point": "saddle 5", "what": "Between the two ends of its descents, Si2–O10 breaks, H25 moves from O12 to O9, H27 moves from O15 to O10 and H30 moves from O9 to O15.", "unstable_mode_per_cm": "51i", "that_mode_mostly_changes": ["Si2–O10"], "free_energy_at_25_C_kJ_per_mol": {"ωB97M-V": 35.7, "PBE0-D3(BJ)": 36.2, "r²SCAN-D4": 30.7, "LC-ωPBE-D3(BJ)": 29.5, "ωB97M-V in C-PCM": 44.9}, "energy_without_thermal_terms_by_ωB97M-V_kJ_per_mol": -51.6, "centre": "Si2", "centre's_charge": 1.91, "centre's_neighbours": [{"atoms": "Si2–N8", "group": "NH₂(Si), which leaves", "length_ang": 1.882, "bond_order": 0.54, "charge": -0.95, "hydrogen_bonds_accepted": 0}, {"atoms": "Si2–F1", "group": "F", "length_ang": 1.661, "bond_order": 0.56, "charge": -0.61, "hydrogen_bonds_accepted": 0, "angle_from_the_leaving_atom": 88}, {"atoms": "Si2–F3", "group": "F", "length_ang": 1.632, "bond_order": 0.58, "charge": -0.58, "hydrogen_bonds_accepted": 0, "angle_from_the_leaving_atom": 101}, {"atoms": "Si2–N4", "group": "NH₂(Si)", "length_ang": 1.934, "bond_order": 0.48, "charge": -0.96, "hydrogen_bonds_accepted": 0, "angle_from_the_leaving_atom": 86}, {"atoms": "Si2–O10", "group": "OH(P)", "length_ang": 2.773, "bond_order": 0.08, "charge": -0.88, "hydrogen_bonds_accepted": 0, "angle_from_the_leaving_atom": 71}, {"atoms": "Si2–O16", "group": "OH", "length_ang": 1.663, "bond_order": 0.74, "charge": -0.86, "hydrogen_bonds_accepted": 1, "angle_from_the_leaving_atom": 148}]}, {"point": "intermediate 5", "what": "an adduct", "molecules": "Si₃H₁₀N₃OF₂⁺ + H₂PO₄⁻ + 3 H₂O", "free_energy_at_25_C_kJ_per_mol": {"ωB97M-V": 19.9, "PBE0-D3(BJ)": 15.3, "r²SCAN-D4": 10.1, "LC-ωPBE-D3(BJ)": 12.6, "ωB97M-V in C-PCM": 25.4}, "energy_without_thermal_terms_by_ωB97M-V_kJ_per_mol": -67.4, "centre": "Si2", "centre's_charge": 1.93, "centre's_neighbours": [{"atoms": "Si2–N8", "group": "NH₂(Si), which leaves", "length_ang": 1.987, "bond_order": 0.44, "charge": -0.96, "hydrogen_bonds_accepted": 0}, {"atoms": "Si2–F1", "group": "F", "length_ang": 1.664, "bond_order": 0.55, "charge": -0.62, "hydrogen_bonds_accepted": 0, "angle_from_the_leaving_atom": 174}, {"atoms": "Si2–F3", "group": "F", "length_ang": 1.63, "bond_order": 0.6, "charge": -0.58, "hydrogen_bonds_accepted": 0, "angle_from_the_leaving_atom": 86}, {"atoms": "Si2–N4", "group": "NH₂(Si)", "length_ang": 1.844, "bond_order": 0.55, "charge": -0.97, "hydrogen_bonds_accepted": 0, "angle_from_the_leaving_atom": 87}, {"atoms": "Si2–O16", "group": "OH", "length_ang": 1.627, "bond_order": 0.81, "charge": -0.89, "hydrogen_bonds_accepted": 1, "angle_from_the_leaving_atom": 92}]}, {"point": "saddle 6", "what": "Between the two ends of its descents, H24 moves from N8 to O13.", "unstable_mode_per_cm": "965i", "that_mode_mostly_changes": ["N8–H24", "O13–H24"], "free_energy_at_25_C_kJ_per_mol": {"ωB97M-V": 24.4, "PBE0-D3(BJ)": 18.0, "r²SCAN-D4": 10.4, "LC-ωPBE-D3(BJ)": 16.4, "ωB97M-V in C-PCM": 31.7}, "energy_without_thermal_terms_by_ωB97M-V_kJ_per_mol": -50.2, "centre": "Si2", "centre's_charge": 1.92, "centre's_neighbours": [{"atoms": "Si2–N8", "group": "NH(Si), which leaves", "length_ang": 1.793, "bond_order": 0.62, "charge": -1.08, "hydrogen_bonds_accepted": 1}, {"atoms": "Si2–F1", "group": "F", "length_ang": 1.672, "bond_order": 0.55, "charge": -0.62, "hydrogen_bonds_accepted": 0, "angle_from_the_leaving_atom": 93}, {"atoms": "Si2–F3", "group": "F", "length_ang": 1.631, "bond_order": 0.6, "charge": -0.58, "hydrogen_bonds_accepted": 0, "angle_from_the_leaving_atom": 116}, {"atoms": "Si2–N4", "group": "NH₂(Si)", "length_ang": 2.008, "bond_order": 0.41, "charge": -0.95, "hydrogen_bonds_accepted": 0, "angle_from_the_leaving_atom": 89}, {"atoms": "Si2–O16", "group": "OH", "length_ang": 1.646, "bond_order": 0.76, "charge": -0.89, "hydrogen_bonds_accepted": 1, "angle_from_the_leaving_atom": 119}], "other_changing_bonds": [{"atoms": "N8–H24", "length_ang": 1.297, "bond_order": 0.41}, {"atoms": "O13–H24", "length_ang": 1.216, "bond_order": 0.42}]}, {"point": "intermediate 6", "what": "an adduct", "molecules": "Si₃H₉N₃OF₂ + H₃PO₄ + 3 H₂O", "free_energy_at_25_C_kJ_per_mol": {"ωB97M-V": 9.9, "PBE0-D3(BJ)": 4.8, "r²SCAN-D4": 1.7, "LC-ωPBE-D3(BJ)": 4.8, "ωB97M-V in C-PCM": 12.9}, "energy_without_thermal_terms_by_ωB97M-V_kJ_per_mol": -70.1, "note": "It's the same molecule as intermediate 7, but for its conformer and any protons away from the centre, with a like group named as the one that leaves. So no saddle need be crossed between them.", "centre": "Si2", "centre's_charge": 1.91, "centre's_neighbours": [{"atoms": "Si2–N8", "group": "NH(Si), which leaves", "length_ang": 1.724, "bond_order": 0.77, "charge": -1.2, "hydrogen_bonds_accepted": 0}, {"atoms": "Si2–F1", "group": "F", "length_ang": 1.686, "bond_order": 0.53, "charge": -0.64, "hydrogen_bonds_accepted": 0, "angle_from_the_leaving_atom": 93}, {"atoms": "Si2–F3", "group": "F", "length_ang": 1.643, "bond_order": 0.58, "charge": -0.6, "hydrogen_bonds_accepted": 0, "angle_from_the_leaving_atom": 120}, {"atoms": "Si2–N4", "group": "NH₂(Si)", "length_ang": 2.041, "bond_order": 0.39, "charge": -0.96, "hydrogen_bonds_accepted": 0, "angle_from_the_leaving_atom": 92}, {"atoms": "Si2–O16", "group": "OH", "length_ang": 1.662, "bond_order": 0.71, "charge": -0.89, "hydrogen_bonds_accepted": 1, "angle_from_the_leaving_atom": 124}]}, {"point": "intermediate 7", "what": "an adduct", "molecules": "Si₃H₉N₃OF₂ + H₃PO₄ + 3 H₂O", "energy_without_thermal_terms_by_ωB97M-V_kJ_per_mol": -59.9, "note": "It's the same molecule as intermediate 6, but for its conformer and any protons away from the centre, with a like group named as the one that leaves. So no saddle need be crossed between them.", "centre": "Si2", "centre's_charge": 1.89, "centre's_neighbours": [{"atoms": "Si2–N8", "group": "NH₂(Si), which leaves", "length_ang": 1.867, "bond_order": 0.52, "charge": -0.96, "hydrogen_bonds_accepted": 0}, {"atoms": "Si2–F1", "group": "F", "length_ang": 1.69, "bond_order": 0.51, "charge": -0.65, "hydrogen_bonds_accepted": 0, "angle_from_the_leaving_atom": 90}, {"atoms": "Si2–F3", "group": "F", "length_ang": 1.759, "bond_order": 0.42, "charge": -0.61, "hydrogen_bonds_accepted": 1, "angle_from_the_leaving_atom": 87}, {"atoms": "Si2–N4", "group": "NH(Si)", "length_ang": 1.726, "bond_order": 0.77, "charge": -1.18, "hydrogen_bonds_accepted": 0, "angle_from_the_leaving_atom": 111}, {"atoms": "Si2–O17", "group": "OH", "length_ang": 1.659, "bond_order": 0.75, "charge": -0.87, "hydrogen_bonds_accepted": 1, "angle_from_the_leaving_atom": 117}]}, {"point": "saddle 7", "what": "Between the two ends of its descents, Si2–N8 breaks.", "unstable_mode_per_cm": "188i", "that_mode_mostly_changes": ["Si2–N8"], "free_energy_at_25_C_kJ_per_mol": {"ωB97M-V": 36.1, "PBE0-D3(BJ)": 28.0, "r²SCAN-D4": 22.6, "LC-ωPBE-D3(BJ)": 32.7, "ωB97M-V in C-PCM": 43.9}, "energy_without_thermal_terms_by_ωB97M-V_kJ_per_mol": -41.9, "centre": "Si2", "centre's_charge": 1.95, "centre's_neighbours": [{"atoms": "Si2–N8", "group": "NH₂(Si), which leaves", "length_ang": 2.386, "bond_order": 0.23, "charge": -0.98, "hydrogen_bonds_accepted": 0}, {"atoms": "Si2–F1", "group": "F", "length_ang": 1.651, "bond_order": 0.57, "charge": -0.62, "hydrogen_bonds_accepted": 0, "angle_from_the_leaving_atom": 171}, {"atoms": "Si2–F3", "group": "F", "length_ang": 1.623, "bond_order": 0.61, "charge": -0.59, "hydrogen_bonds_accepted": 0, "angle_from_the_leaving_atom": 78}, {"atoms": "Si2–N4", "group": "NH(Si)", "length_ang": 1.709, "bond_order": 0.78, "charge": -1.21, "hydrogen_bonds_accepted": 0, "angle_from_the_leaving_atom": 89}, {"atoms": "Si2–O15", "group": "OH", "length_ang": 1.634, "bond_order": 0.75, "charge": -0.88, "hydrogen_bonds_accepted": 1, "angle_from_the_leaving_atom": 83}]}, {"point": "the products' complex", "molecules": "Si₃H₁₀N₃OF₂⁺ + H₂PO₄⁻ + 3 H₂O", "free_energy_at_25_C_kJ_per_mol": {"ωB97M-V": -30.2, "PBE0-D3(BJ)": -32.9, "r²SCAN-D4": -36.0, "LC-ωPBE-D3(BJ)": -32.7, "ωB97M-V in C-PCM": -25.4}, "energy_without_thermal_terms_by_ωB97M-V_kJ_per_mol": -100.3, "centre": "Si2", "centre's_charge": 2.0, "centre's_neighbours": [{"atoms": "Si2–N8", "group": "NH₃(Si), which leaves", "length_ang": 4.378, "bond_order": 0, "charge": -0.81, "hydrogen_bonds_accepted": 0}, {"atoms": "Si2–F1", "group": "F", "length_ang": 1.603, "bond_order": 0.63, "charge": -0.58, "hydrogen_bonds_accepted": 0}, {"atoms": "Si2–F3", "group": "F", "length_ang": 1.617, "bond_order": 0.61, "charge": -0.57, "hydrogen_bonds_accepted": 1}, {"atoms": "Si2–N4", "group": "NH(Si)", "length_ang": 1.682, "bond_order": 0.81, "charge": -1.22, "hydrogen_bonds_accepted": 0}, {"atoms": "Si2–O9", "group": "OH", "length_ang": 1.606, "bond_order": 0.83, "charge": -0.93, "hydrogen_bonds_accepted": 0}]}], "barrier": {"at_25_C_kJ_per_mol": {"ωB97M-V": 76.5, "PBE0-D3(BJ)": 71.8, "r²SCAN-D4": 72.6, "LC-ωPBE-D3(BJ)": 80.2, "ωB97M-V in C-PCM": 85.4}, "range_over_the_methods_kJ_per_mol": 13.6, "that_range_as_percent_of_ωB97M-V's_barrier": 18, "by_ωB97M-V_it_runs": "from intermediate 4 to saddle 7", "its_parts_by_ωB97M-V_kJ_per_mol": {"energy_in_a_vacuum": 75.0, "the_continuum": 9.2, "zero_point_energy": -6.0, "thermal_enthalpy": -1.9, "minus_T_times_entropy": 0.2}, "the_same_rise_by_the_structures'_B3LYP-D4_kJ_per_mol": 60.0}, "rates": [{"celsius": 25, "barrier_by_ωB97M-V_kJ_per_mol": 76.5, "log10_of_the_rate_per_second_with_1_mol_per_L_of_etchant": {"ωB97M-V": -0.6, "PBE0-D3(BJ)": 0.2, "r²SCAN-D4": 0.1, "LC-ωPBE-D3(BJ)": -1.3, "ωB97M-V in C-PCM": -2.2}}, {"celsius": 80, "barrier_by_ωB97M-V_kJ_per_mol": 77.1, "log10_of_the_rate_per_second_with_1_mol_per_L_of_etchant": {"ωB97M-V": 1.5, "PBE0-D3(BJ)": 2.2, "r²SCAN-D4": 2.1, "LC-ωPBE-D3(BJ)": 0.9, "ωB97M-V in C-PCM": 0.2}}, {"celsius": 160, "barrier_by_ωB97M-V_kJ_per_mol": 78.3, "log10_of_the_rate_per_second_with_1_mol_per_L_of_etchant": {"ωB97M-V": 3.5, "PBE0-D3(BJ)": 3.9, "r²SCAN-D4": 4.0, "LC-ωPBE-D3(BJ)": 3.1, "ωB97M-V in C-PCM": 2.5}}], "another_path": {"mechanism": "associative: the centre takes a new group, and the bond breaks afterwards", "points": ["the reactants' complex", "saddle 1", "intermediate 1", "saddle 2", "intermediate 2", "saddle 3", "intermediate 3", "saddle 4", "intermediate 4", {"point": "saddle 8", "what": "Between the two ends of its descents, H27 moves from O15 to O10.", "unstable_mode_per_cm": "540i", "that_mode_mostly_changes": ["O15–H27", "O10–H27"], "free_energy_at_25_C_kJ_per_mol": {"ωB97M-V": 16.9, "PBE0-D3(BJ)": 19.4, "r²SCAN-D4": 8.5, "LC-ωPBE-D3(BJ)": 6.8, "ωB97M-V in C-PCM": 35.6}, "energy_without_thermal_terms_by_ωB97M-V_kJ_per_mol": -67.4, "centre": "Si2", "centre's_charge": 1.85, "centre's_neighbours": [{"atoms": "Si2–N8", "group": "NH₂(Si), which leaves", "length_ang": 1.968, "bond_order": 0.46, "charge": -0.94, "hydrogen_bonds_accepted": 0}, {"atoms": "Si2–F1", "group": "F", "length_ang": 1.701, "bond_order": 0.49, "charge": -0.61, "hydrogen_bonds_accepted": 0, "angle_from_the_leaving_atom": 87}, {"atoms": "Si2–F3", "group": "F", "length_ang": 1.676, "bond_order": 0.54, "charge": -0.63, "hydrogen_bonds_accepted": 0, "angle_from_the_leaving_atom": 89}, {"atoms": "Si2–N4", "group": "NH₂(Si)", "length_ang": 1.938, "bond_order": 0.47, "charge": -0.95, "hydrogen_bonds_accepted": 0, "angle_from_the_leaving_atom": 87}, {"atoms": "Si2–O10", "group": "OH(P)", "length_ang": 1.876, "bond_order": 0.43, "charge": -0.87, "hydrogen_bonds_accepted": 0, "angle_from_the_leaving_atom": 86}, {"atoms": "Si2–O16", "group": "OH", "length_ang": 1.707, "bond_order": 0.64, "charge": -0.9, "hydrogen_bonds_accepted": 1, "angle_from_the_leaving_atom": 175}], "other_changing_bonds": [{"atoms": "O10–H27", "length_ang": 1.18, "bond_order": 0.44}, {"atoms": "O15–H27", "length_ang": 1.242, "bond_order": 0.39}]}, {"point": "intermediate 8", "what": "an adduct", "molecules": "Si₃H₁₂PN₃O₅F₂ + 3 H₂O", "free_energy_at_25_C_kJ_per_mol": {"ωB97M-V": 13.0, "PBE0-D3(BJ)": 14.1, "r²SCAN-D4": 4.1, "LC-ωPBE-D3(BJ)": 3.0, "ωB97M-V in C-PCM": 24.5}, "energy_without_thermal_terms_by_ωB97M-V_kJ_per_mol": -74.2, "centre": "Si2", "centre's_charge": 1.86, "centre's_neighbours": [{"atoms": "Si2–N8", "group": "NH₂(Si), which leaves", "length_ang": 1.958, "bond_order": 0.47, "charge": -0.94, "hydrogen_bonds_accepted": 0}, {"atoms": "Si2–F1", "group": "F", "length_ang": 1.673, "bond_order": 0.54, "charge": -0.62, "hydrogen_bonds_accepted": 0, "angle_from_the_leaving_atom": 89}, {"atoms": "Si2–F3", "group": "F", "length_ang": 1.692, "bond_order": 0.5, "charge": -0.61, "hydrogen_bonds_accepted": 0, "angle_from_the_leaving_atom": 88}, {"atoms": "Si2–N4", "group": "NH₂(Si)", "length_ang": 1.932, "bond_order": 0.48, "charge": -0.95, "hydrogen_bonds_accepted": 0, "angle_from_the_leaving_atom": 87}, {"atoms": "Si2–O10", "group": "OH(P)", "length_ang": 1.905, "bond_order": 0.4, "charge": -0.84, "hydrogen_bonds_accepted": 0, "angle_from_the_leaving_atom": 86}, {"atoms": "Si2–O16", "group": "OH", "length_ang": 1.711, "bond_order": 0.64, "charge": -0.89, "hydrogen_bonds_accepted": 1, "angle_from_the_leaving_atom": 174}]}, {"point": "saddle 9", "what": "Between the two ends of its descents, Si2–O10 breaks.", "unstable_mode_per_cm": "51i", "that_mode_mostly_changes": ["Si2–O10"], "free_energy_at_25_C_kJ_per_mol": {"ωB97M-V": 36.6, "PBE0-D3(BJ)": 37.2, "r²SCAN-D4": 31.7, "LC-ωPBE-D3(BJ)": 30.6, "ωB97M-V in C-PCM": 45.9}, "energy_without_thermal_terms_by_ωB97M-V_kJ_per_mol": -51.2, "centre": "Si2", "centre's_charge": 1.91, "centre's_neighbours": [{"atoms": "Si2–N8", "group": "NH₂(Si), which leaves", "length_ang": 1.88, "bond_order": 0.54, "charge": -0.95, "hydrogen_bonds_accepted": 0}, {"atoms": "Si2–F1", "group": "F", "length_ang": 1.661, "bond_order": 0.56, "charge": -0.61, "hydrogen_bonds_accepted": 0, "angle_from_the_leaving_atom": 88}, {"atoms": "Si2–F3", "group": "F", "length_ang": 1.632, "bond_order": 0.58, "charge": -0.58, "hydrogen_bonds_accepted": 0, "angle_from_the_leaving_atom": 101}, {"atoms": "Si2–N4", "group": "NH₂(Si)", "length_ang": 1.935, "bond_order": 0.48, "charge": -0.96, "hydrogen_bonds_accepted": 0, "angle_from_the_leaving_atom": 86}, {"atoms": "Si2–O10", "group": "OH(P)", "length_ang": 2.793, "bond_order": 0.07, "charge": -0.88, "hydrogen_bonds_accepted": 0, "angle_from_the_leaving_atom": 71}, {"atoms": "Si2–O16", "group": "OH", "length_ang": 1.663, "bond_order": 0.74, "charge": -0.86, "hydrogen_bonds_accepted": 1, "angle_from_the_leaving_atom": 147}]}, "intermediate 5", "saddle 6", "intermediate 6", "intermediate 7", "saddle 7", "the products' complex"], "barrier_at_25_C_kJ_per_mol": {"ωB97M-V": 77.0, "PBE0-D3(BJ)": 72.8, "r²SCAN-D4": 73.6, "LC-ωPBE-D3(BJ)": 80.2, "ωB97M-V in C-PCM": 86.5}}, "other_minima": [{"point": "intermediate 9", "what": "an adduct", "molecules": "Si₃H₁₂PN₃O₅F₂ + 3 H₂O", "free_energy_at_25_C_kJ_per_mol": {"ωB97M-V": -17.8, "PBE0-D3(BJ)": -13.9, "r²SCAN-D4": -18.3, "LC-ωPBE-D3(BJ)": -29.1, "ωB97M-V in C-PCM": -3.3}, "energy_without_thermal_terms_by_ωB97M-V_kJ_per_mol": -111.0, "centre": "Si2", "centre's_charge": 1.88, "centre's_neighbours": [{"atoms": "Si2–N8", "group": "NH₂(Si), which leaves", "length_ang": 1.945, "bond_order": 0.47, "charge": -0.94, "hydrogen_bonds_accepted": 0}, {"atoms": "Si2–F1", "group": "F", "length_ang": 1.676, "bond_order": 0.54, "charge": -0.63, "hydrogen_bonds_accepted": 0, "angle_from_the_leaving_atom": 89}, {"atoms": "Si2–F3", "group": "F", "length_ang": 1.674, "bond_order": 0.53, "charge": -0.63, "hydrogen_bonds_accepted": 0, "angle_from_the_leaving_atom": 91}, {"atoms": "Si2–N4", "group": "NH₂(Si)", "length_ang": 1.957, "bond_order": 0.46, "charge": -0.95, "hydrogen_bonds_accepted": 0, "angle_from_the_leaving_atom": 89}, {"atoms": "Si2–O14", "group": "O(P)", "length_ang": 1.743, "bond_order": 0.53, "charge": -0.99, "hydrogen_bonds_accepted": 0, "angle_from_the_leaving_atom": 88}, {"atoms": "Si2–O16", "group": "OH₂", "length_ang": 1.81, "bond_order": 0.48, "charge": -0.71, "hydrogen_bonds_accepted": 0, "angle_from_the_leaving_atom": 179}]}], "net_reaction": {"about": "That bond's reaction with the neutral reagent, between separate molecules in the continuum with no explicit water, each at 1 mol/L but for water, which is pure. Against eight measured equilibria, ωB97M-V's net reactions are 28 kJ/mol (109%) too favourable for the four in which HF replaces a borate's OH, and 6 (47%) off on average for the rest.", "smiles": "F[Si]1(F)N[SiH2]N[SiH2]N1 + O >> N[SiH2]N[SiH2]N[Si](O)(F)F", "free_energy_at_25_C_kJ_per_mol": {"ωB97M-V": -27.5, "PBE0-D3(BJ)": -31.9, "r²SCAN-D4": -37.4, "LC-ωPBE-D3(BJ)": -24.6, "CCSD(T)": -24.8, "ωB97M-V in C-PCM": -32.3}, "energy_without_thermal_terms_by_ωB97M-V_kJ_per_mol": -66.2}, "other_saddles_or_held_points": {"about": "These are the structures' own B3LYP-D4 energies, with no thermal terms, above the reactants' complex. None is on the paths above.", "list": [{"between": ["intermediate 9", "an adduct"], "is_a_saddle": true, "energy_kJ_per_mol": -24.5, "changing_bonds_ang": ["N–H 1.38", "O–H 1.14"]}, {"between": ["intermediate 2", "an adduct"], "is_a_saddle": true, "energy_kJ_per_mol": -4.3, "changing_bonds_ang": ["N–H 1.34", "O–H 1.49", "O–H 1.19", "O–H 1.04"]}, {"between": ["intermediate 9", "intermediate 5"], "is_a_saddle": true, "energy_kJ_per_mol": -1.9, "changing_bonds_ang": ["Si–O 2.64"]}, {"between": ["an adduct", "an adduct"], "is_a_saddle": true, "energy_kJ_per_mol": -1.8, "changing_bonds_ang": ["Si–O 2.83"]}, {"between": ["intermediate 9", "an adduct"], "is_a_saddle": true, "energy_kJ_per_mol": 1.0, "changing_bonds_ang": ["Si–O 3.16"]}, {"between": ["intermediate 8", "intermediate 7"], "is_a_saddle": true, "energy_kJ_per_mol": 11.4, "changing_bonds_ang": ["Si–O 2.52", "N–H 1.37", "O–H 1.15"]}]}, "starts_in_the_search": 8885, "doubts": ["Some of these results are doubtful; see the notes after them."], "series": ["SiF₂ in a ring of NH and SiH₂, in which what changes is the ring's size", "SiF₂–NH in the ring SiF₂NH(SiH₂NH)₂ with each etchant"], "structures_ang": {"the separate cluster": ["F -2.039 1.115 1.892", "Si -0.765 0.181 1.550", "F -0.505 -0.470 3.004", "N 0.544 1.108 1.037", "Si 1.443 1.020 -0.452", "N 0.535 0.011 -1.515", "Si -0.592 -1.253 -1.204", "N -1.136 -1.027 0.433", "H 0.889 1.803 1.705", "H 1.594 2.366 -1.055", "H 2.806 0.498 -0.174", "H 0.693 0.199 -2.508", "H -0.015 -2.618 -1.315", "H -1.705 -1.165 -2.182", "H -1.747 -1.770 0.783"], "the reactants' complex": ["F -2.141 3.194 -2.368", "Si -1.416 2.091 -1.443", "F -2.670 1.545 -0.601", "N -0.263 2.853 -0.457", "Si 1.473 2.667 -0.425", "N 1.836 1.181 -1.270", "Si 0.961 0.502 -2.626", "N -0.713 0.840 -2.324", "O -0.982 1.829 2.408", "O 0.699 -0.070 2.674", "P 0.670 -1.121 1.520", "O 1.919 -0.875 0.585", "O 1.012 -2.460 2.245", "O -0.611 -1.117 0.747", "O -0.626 -3.106 -1.156", "O -2.847 -0.152 2.024", "O 0.925 -4.466 0.632", "H -0.560 3.777 -0.123", "H 1.954 2.563 0.970", "H 2.119 3.836 -1.068", "H 2.851 1.091 -1.408", "H 1.439 1.095 -3.898", "H 1.159 -0.963 -2.676", "H -1.365 0.188 -2.767", "H -0.823 2.203 1.520", "H -1.786 1.261 2.306", "H 0.049 0.727 2.572", "H 1.834 -0.115 -0.068", "H 0.354 -4.084 -0.087", "H -0.681 -2.325 -0.554", "H -2.108 -0.612 1.560", "H -2.988 -0.662 2.836", "H -0.094 -2.803 -1.908", "H 0.992 -3.292 1.643", "H 0.428 -5.220 0.985"], "saddle 1": ["F 0.173 2.076 2.305", "Si -0.089 2.787 0.880", "F -0.351 4.299 1.424", "N 1.251 2.925 -0.151", "Si 1.429 2.023 -1.630", "N -0.133 1.595 -2.306", "Si -1.620 1.471 -1.390", "N -1.575 2.348 0.136", "O 1.735 -3.368 2.785", "O 1.443 -1.035 1.764", "P 0.381 -0.923 0.626", "O 0.840 -1.921 -0.495", "O -0.976 -1.501 1.159", "O 0.268 0.479 0.142", "O 0.348 -1.170 -2.883", "O 1.279 -4.577 0.391", "O -2.659 0.314 1.878", "H 1.724 3.830 -0.132", "H 2.058 2.951 -2.606", "H 2.322 0.854 -1.511", "H -0.289 2.066 -3.201", "H -2.668 2.137 -2.204", "H -2.040 0.070 -1.195", "H -2.259 3.109 0.166", "H 1.543 -3.932 1.991", "H 1.037 -3.577 3.426", "H 1.547 -1.956 2.210", "H 0.607 -1.653 -1.465", "H 0.147 -0.201 -2.786", "H -0.457 -1.564 -3.254", "H -1.641 -0.803 1.502", "H 1.071 -3.727 -0.052", "H 0.465 -5.100 0.326", "H -2.569 0.588 2.804", "H -2.343 1.087 1.345"], "intermediate 1": ["F -2.479 0.145 0.849", "Si -1.567 0.894 -0.281", "F -2.915 1.685 -0.892", "N -0.678 2.336 0.129", "Si 1.044 2.350 -0.187", "N 1.505 1.267 -1.486", "Si 0.562 -0.062 -2.138", "N -1.138 0.096 -1.764", "O -0.669 2.228 2.963", "O 0.312 -0.110 2.991", "P 0.327 -0.914 1.665", "O 1.749 -1.495 1.440", "O -0.610 -2.122 1.897", "O -0.066 -0.050 0.477", "O -2.187 -2.552 -1.801", "O 3.436 -0.298 -0.040", "O -0.808 -3.844 0.084", "H -1.148 3.192 -0.175", "H 1.786 2.014 1.046", "H 1.415 3.724 -0.602", "H 2.018 1.760 -2.223", "H 0.701 -0.004 -3.613", "H 1.084 -1.361 -1.669", "H -1.687 0.436 -2.556", "H -0.752 2.397 1.986", "H -1.576 2.249 3.308", "H -0.109 0.840 3.002", "H 2.434 -0.966 0.874", "H -1.317 -3.398 -0.651", "H -1.856 -1.618 -1.765", "H 2.884 0.307 -0.600", "H 4.036 0.284 0.454", "H -3.126 -2.497 -1.566", "H -0.662 -2.842 1.136", "H 0.058 -4.068 -0.293"], "saddle 2": ["F -2.741 -0.496 0.411", "Si -1.755 0.211 -0.682", "F -3.046 1.076 -1.320", "N -0.886 1.677 -0.140", "Si 0.863 1.705 -0.504", "N 1.289 0.687 -1.849", "Si 0.394 -0.655 -2.542", "N -1.309 -0.543 -2.176", "O -1.033 1.520 2.381", "O -0.234 -0.986 2.588", "P -0.045 -1.638 1.255", "O 1.407 -2.203 1.056", "O -0.985 -2.896 1.144", "O -0.321 -0.700 0.059", "O -1.721 -3.346 -1.340", "O 3.196 -0.963 -0.351", "O 0.760 3.200 3.359", "H -1.355 2.535 -0.448", "H 1.569 1.324 0.733", "H 1.206 3.098 -0.863", "H 1.801 1.208 -2.566", "H 0.548 -0.554 -4.012", "H 0.955 -1.944 -2.094", "H -1.888 -0.271 -2.973", "H -0.974 1.650 1.206", "H -0.727 0.578 2.566", "H -0.358 2.138 2.796", "H 2.091 -1.658 0.537", "H 0.757 3.289 4.326", "H -1.685 -2.445 -1.740", "H 2.696 -0.344 -0.933", "H 3.786 -0.399 0.174", "H -2.652 -3.612 -1.398", "H -1.254 -3.142 0.200", "H 1.655 2.895 3.141"], "intermediate 2": ["F -2.649 -0.356 1.064", "Si -2.073 0.165 -0.369", "F -3.556 0.855 -0.733", "N -1.261 1.826 -0.407", "Si 0.364 1.847 -1.268", "N 0.329 0.707 -2.542", "Si -0.450 -0.848 -2.650", "N -1.980 -0.800 -1.797", "O -0.715 2.130 2.336", "O 0.461 -0.373 2.455", "P 0.308 -1.185 1.208", "O 1.674 -1.654 0.601", "O -0.474 -2.511 1.502", "O -0.429 -0.425 0.072", "O 2.730 1.124 2.854", "O 3.632 0.017 0.554", "O -1.933 -3.406 -0.453", "H -1.898 2.538 -0.784", "H 1.357 1.638 -0.205", "H 0.492 3.202 -1.840", "H 0.599 1.099 -3.446", "H -0.741 -1.084 -4.083", "H 0.398 -1.941 -2.141", "H -2.788 -0.710 -2.416", "H -1.082 2.092 0.599", "H -0.274 1.256 2.460", "H -0.027 2.786 2.524", "H 2.431 -0.967 0.544", "H 1.912 0.573 2.797", "H -2.041 -2.614 -1.032", "H 3.549 0.665 -0.163", "H 3.427 0.519 1.387", "H 3.195 0.812 3.645", "H -1.003 -2.911 0.730", "H -1.482 -4.065 -1.004"], "saddle 3": ["F -0.393 -1.711 -0.827", "Si 0.265 -0.182 -0.626", "F 0.374 -0.051 -2.272", "N 0.560 1.739 -0.629", "Si 1.927 2.427 -1.587", "N 3.273 1.443 -1.204", "Si 3.362 -0.219 -0.737", "N 1.831 -0.626 -0.014", "O 1.888 0.383 2.655", "O -0.785 0.138 0.664", "P -1.505 -0.286 1.976", "O -1.455 -1.862 2.072", "O -0.620 0.202 3.166", "O -2.882 0.266 2.053", "O -2.739 -2.869 -0.022", "O -2.156 1.104 -1.683", "O -4.102 -0.375 -0.361", "H 0.617 2.048 0.349", "H 1.476 2.414 -2.992", "H 2.158 3.816 -1.141", "H 4.182 1.900 -1.316", "H 4.449 -0.395 0.254", "H 3.653 -1.107 -1.893", "H 1.940 0.047 1.722", "H 0.392 0.249 3.000", "H 2.430 -0.227 3.178", "H -1.978 -2.722 -0.614", "H -0.341 2.105 -0.972", "H 1.828 -1.601 0.301", "H -1.989 -2.333 1.365", "H -2.975 -3.806 -0.110", "H -2.877 0.568 -1.272", "H -2.204 0.905 -2.629", "H -3.807 -0.075 0.528", "H -3.798 -1.305 -0.383"], "intermediate 3": ["F -1.911 -0.170 -1.263", "Si -0.217 -0.382 -1.375", "F -0.323 -0.023 -3.023", "N -0.028 1.544 -0.985", "Si 1.642 2.226 -0.978", "N 2.604 1.244 0.063", "Si 2.756 -0.460 -0.362", "N 1.521 -0.733 -1.508", "O 1.739 1.217 2.819", "O -0.137 -0.695 0.373", "P -0.999 -0.554 1.649", "O -2.102 -1.549 1.766", "O -0.012 -0.678 2.860", "O -1.505 0.945 1.731", "O -2.575 -3.132 -0.325", "O -0.646 -2.185 -1.725", "O -3.544 1.462 0.194", "H -0.486 1.732 -0.083", "H 2.041 2.252 -2.400", "H 1.582 3.599 -0.437", "H 3.418 1.712 0.470", "H 2.673 -1.267 0.876", "H 4.073 -0.718 -0.999", "H 1.988 1.257 1.864", "H 0.712 0.039 2.888", "H 2.564 1.012 3.287", "H -1.417 -2.603 -1.190", "H -0.595 2.048 -1.679", "H 1.850 -0.824 -2.468", "H -2.446 -2.600 0.508", "H -2.433 -4.057 -0.072", "H -3.186 0.901 -0.523", "H 0.132 -2.759 -1.624", "H -2.351 1.157 1.218", "H -4.380 1.043 0.454"], "saddle 4": ["F 0.753 0.057 2.377", "Si -0.518 -0.254 1.250", "F -1.529 -0.654 2.540", "N -0.984 1.649 1.479", "Si -0.790 2.768 0.074", "N -1.635 2.038 -1.215", "Si -1.960 0.345 -1.453", "N -1.825 -0.522 0.034", "O 2.746 1.885 2.037", "O 0.566 0.197 -0.092", "P 1.951 -0.144 -0.686", "O 2.524 -1.344 0.183", "O 1.925 -0.456 -2.140", "O 2.925 1.061 -0.432", "O -0.950 -3.083 -0.652", "O 0.135 -1.987 1.184", "O 0.694 -2.833 -2.695", "H -1.962 1.669 1.789", "H 0.661 2.979 -0.082", "H -1.422 4.059 0.430", "H -2.029 2.676 -1.909", "H -3.354 0.213 -1.951", "H -1.067 -0.227 -2.487", "H -1.534 -2.277 -0.685", "H 1.793 -1.813 0.664", "H 2.383 2.784 2.082", "H 2.007 1.297 2.306", "H -0.449 2.003 2.281", "H -2.731 -0.674 0.479", "H -0.342 -3.011 -1.457", "H -0.339 -2.657 0.300", "H 1.143 -1.959 -2.560", "H 0.088 -2.459 2.030", "H 2.902 1.429 0.515", "H 0.223 -2.752 -3.538"], "intermediate 4": ["F 0.580 -0.581 -2.415", "Si -0.345 -0.445 -0.991", "F -1.672 0.138 -1.891", "N 0.280 1.392 -0.853", "Si 1.748 1.870 -1.779", "N 2.977 0.785 -1.269", "Si 2.852 -0.857 -0.785", "N 1.239 -1.042 -0.003", "O 1.078 -0.268 2.855", "O -1.160 -0.170 0.547", "P -2.100 -0.873 1.556", "O -2.386 -2.309 0.960", "O -1.563 -0.924 2.943", "O -3.466 -0.090 1.560", "O 0.944 2.246 1.818", "O -0.883 -2.095 -1.078", "O -4.190 0.494 -0.879", "H 0.443 1.652 0.145", "H 1.395 1.860 -3.209", "H 2.129 3.237 -1.365", "H 3.883 1.219 -1.081", "H 3.893 -1.130 0.228", "H 2.911 -1.870 -1.855", "H 1.250 -0.643 0.954", "H 0.142 -0.548 3.013", "H 1.586 -0.547 3.631", "H 1.067 1.380 2.277", "H -0.517 1.973 -1.141", "H 1.068 -2.043 0.153", "H -1.871 -2.420 0.087", "H 1.823 2.652 1.803", "H -3.334 0.360 -1.340", "H -1.183 -2.376 -1.954", "H -3.818 0.120 0.632", "H -4.798 -0.150 -1.274"], "saddle 5": ["F 0.779 -1.792 -1.927", "Si 0.525 -0.166 -1.704", "F 1.324 0.321 -3.041", "N 0.215 1.658 -1.141", "Si 1.415 2.934 -1.605", "N 2.935 2.316 -1.099", "Si 3.452 0.697 -0.880", "N 1.916 -0.180 -0.436", "O -1.808 -3.022 3.619", "O -0.477 -1.065 0.721", "P -0.578 -0.064 1.969", "O -0.354 -0.765 3.276", "O 0.381 1.047 1.604", "O -2.088 0.447 1.968", "O -2.034 -3.166 0.911", "O -1.108 -0.269 -2.002", "O -3.062 0.949 -0.437", "H 0.112 1.647 -0.099", "H 1.242 3.135 -3.055", "H 1.094 4.165 -0.858", "H 3.617 3.027 -0.821", "H 4.375 0.592 0.263", "H 3.975 -0.002 -2.067", "H 1.556 0.233 0.458", "H -1.246 -2.203 3.565", "H -1.232 -3.703 3.997", "H -1.095 -1.862 0.741", "H -0.706 1.940 -1.501", "H 2.130 -1.160 -0.211", "H -2.040 -3.220 1.903", "H -2.953 -2.984 0.659", "H -2.451 0.473 -1.044", "H -1.427 -1.156 -2.227", "H -2.459 0.671 1.059", "H -3.927 0.527 -0.558"], "intermediate 5": ["F -0.901 -0.214 -3.099", "Si 0.307 -0.239 -1.955", "F 1.453 -0.220 -3.113", "N -0.209 1.432 -1.370", "Si 0.771 2.859 -1.956", "N 2.332 2.559 -1.322", "Si 3.136 1.083 -0.955", "N 1.809 -0.101 -0.661", "O 0.742 -2.509 1.009", "O -2.340 0.623 1.396", "P -0.943 0.494 2.141", "O -0.730 -0.919 2.627", "O 0.161 1.085 1.302", "O -1.121 1.497 3.381", "O -2.639 -2.829 2.176", "O -0.273 -1.575 -1.229", "O -2.874 -1.399 -0.167", "H -0.184 1.429 -0.308", "H 0.642 2.813 -3.425", "H 0.180 4.082 -1.386", "H 2.870 3.401 -1.098", "H 3.929 1.239 0.280", "H 3.960 0.517 -2.039", "H 1.378 0.097 0.265", "H 0.232 -1.958 1.659", "H 0.464 -3.423 1.172", "H -2.555 -0.137 0.757", "H -1.194 1.572 -1.634", "H 2.219 -1.040 -0.578", "H -1.942 -2.170 2.421", "H -2.181 -3.682 2.146", "H -2.028 -1.537 -0.644", "H 0.150 -1.962 -0.404", "H -1.761 1.194 4.048", "H -2.860 -2.065 0.561"], "saddle 6": ["F 0.655 -0.936 -2.616", "Si 0.617 0.519 -1.792", "F 1.173 1.325 -3.095", "N 0.564 2.318 -0.903", "Si 2.009 3.397 -0.920", "N 3.297 2.387 -0.414", "Si 3.506 0.691 -0.592", "N 1.858 -0.003 -0.608", "O -3.458 -1.801 3.171", "O -0.394 -1.828 1.061", "P -0.487 -0.491 1.910", "O -0.897 -0.700 3.328", "O 0.884 0.170 1.702", "O -1.618 0.390 1.214", "O -2.798 -2.872 0.757", "O -0.976 0.414 -1.393", "O -2.490 -1.720 -1.803", "H 0.248 2.178 0.066", "H 2.093 3.915 -2.300", "H 1.811 4.501 0.040", "H 4.079 2.871 0.035", "H 4.232 0.132 0.565", "H 4.166 0.288 -1.855", "H 1.367 0.100 0.588", "H -3.607 -2.457 3.869", "H -2.569 -1.417 3.362", "H -1.271 -2.301 0.929", "H -0.223 2.803 -1.354", "H 1.960 -1.022 -0.711", "H -3.163 -2.543 1.622", "H -2.868 -3.838 0.787", "H -2.093 -2.429 -2.331", "H -1.473 -0.423 -1.632", "H -1.477 0.503 0.235", "H -2.656 -2.122 -0.922"], "intermediate 6": ["F -0.355 -1.370 -3.332", "Si 0.091 -0.091 -2.328", "F 0.343 0.867 -3.639", "N 0.577 1.591 -1.279", "Si 2.293 2.073 -1.161", "N 2.940 0.846 -0.138", "Si 2.587 -0.846 -0.386", "N 1.407 -0.966 -1.639", "O 1.893 1.539 2.517", "O -1.320 1.032 0.824", "P -1.299 0.073 1.970", "O -0.826 -1.369 1.541", "O -0.355 0.482 3.137", "O -2.686 -0.071 2.689", "O -2.322 -2.253 -0.440", "O -1.429 -0.029 -1.659", "O -4.366 -1.356 1.185", "H 0.158 1.511 -0.335", "H 2.821 2.116 -2.540", "H 2.425 3.398 -0.520", "H 3.865 1.038 0.258", "H 2.134 -1.428 0.900", "H 3.801 -1.585 -0.813", "H 2.219 1.265 1.628", "H 0.549 0.889 2.871", "H 2.590 1.271 3.137", "H -2.056 -1.551 -1.086", "H 0.031 2.330 -1.738", "H 1.457 -1.892 -2.070", "H -1.352 -1.787 0.790", "H -2.179 -3.109 -0.872", "H -4.970 -0.780 0.690", "H -1.514 0.440 -0.794", "H -3.397 -0.537 2.124", "H -3.756 -1.739 0.510"], "intermediate 7": ["F 2.455 1.526 0.968", "Si 1.399 0.208 0.903", "F 0.220 -1.093 0.784", "N 1.746 -0.293 2.518", "Si 0.538 -0.910 3.590", "N -0.884 0.065 3.317", "Si -0.871 1.564 2.506", "N -0.055 1.378 0.862", "O 0.765 -2.171 -2.099", "O -2.311 -1.412 0.215", "P -2.568 -0.878 -1.252", "O -1.854 -1.839 -2.274", "O -1.798 0.491 -1.291", "O -4.017 -0.813 -1.527", "O 2.000 1.594 -2.579", "O -0.537 1.175 -3.368", "O 2.047 -0.250 -0.553", "H 2.537 0.169 2.965", "H 1.077 -0.755 4.965", "H 0.162 -2.328 3.393", "H -1.797 -0.373 3.451", "H -0.023 2.584 3.149", "H -2.241 2.038 2.247", "H 0.261 2.306 0.549", "H 0.947 -3.075 -1.792", "H 1.159 -2.123 -2.985", "H -1.366 -1.344 0.506", "H -0.857 -1.947 -2.191", "H -0.743 1.065 0.149", "H 2.668 1.362 -3.242", "H 0.412 1.357 -3.119", "H -0.877 2.006 -3.737", "H -1.307 0.769 -2.165", "H 2.120 0.940 -1.848", "H 1.596 -0.994 -1.013"], "saddle 7": ["F 0.668 -2.943 1.903", "Si 1.055 -1.984 0.616", "F 1.781 -3.184 -0.201", "N 2.075 -0.873 1.420", "Si 2.416 0.821 1.401", "N 2.667 1.280 -0.265", "Si 3.019 0.084 -1.475", "N 1.581 -0.918 -1.454", "O -2.584 0.633 2.464", "O 0.281 2.467 -1.253", "P -1.129 1.835 -0.847", "O -1.190 0.394 -1.313", "O -2.133 2.724 -1.723", "O -1.449 2.109 0.588", "O -0.480 -1.622 0.190", "O -3.676 -0.726 -0.995", "O -2.822 -1.574 1.271", "H 2.391 -1.284 2.304", "H 1.318 1.651 1.950", "H 3.625 1.033 2.233", "H 3.144 2.178 -0.390", "H 3.247 0.790 -2.756", "H 4.166 -0.803 -1.179", "H 1.639 -1.741 -2.059", "H -1.959 0.584 3.204", "H -2.137 1.196 1.766", "H 1.084 2.026 -0.860", "H -2.809 -0.316 -1.246", "H -2.083 2.561 -2.680", "H -0.701 -0.847 -0.407", "H -1.870 -1.749 0.974", "H 0.742 -0.399 -1.742", "H -3.846 -1.411 -1.660", "H -3.279 -1.304 0.390", "H -2.752 -0.688 1.826"], "the products' complex": ["F 2.397 -2.347 1.610", "Si 1.376 -1.937 0.445", "F 1.919 -2.797 -0.812", "N 1.488 -0.279 0.185", "Si 2.580 0.907 0.814", "N 1.847 1.580 2.238", "Si 0.523 0.969 3.114", "N -1.039 1.271 2.190", "O -0.095 -2.490 0.773", "O -2.196 -1.318 -2.080", "P -1.997 -0.152 -1.023", "O -1.953 -0.715 0.382", "O -3.324 0.719 -1.211", "O -0.837 0.730 -1.403", "O 0.813 0.000 -3.509", "O -0.076 -2.675 -2.958", "O -0.578 3.030 0.035", "H 0.728 0.114 -0.397", "H 2.797 1.987 -0.173", "H 3.864 0.239 1.124", "H 2.200 2.488 2.552", "H 0.351 1.702 4.380", "H 0.547 -0.493 3.283", "H -0.931 2.063 1.509", "H -0.867 -1.846 0.680", "H 0.627 -0.958 -3.495", "H -1.352 0.460 1.600", "H 0.239 0.337 -2.786", "H -4.130 0.314 -0.849", "H 0.565 -3.061 -2.337", "H -0.672 2.253 -0.571", "H -0.321 -3.393 -3.563", "H -1.379 -1.840 -2.333", "H -1.828 1.503 2.807", "H -1.286 3.638 -0.223"], "saddle 8": ["F 1.963 0.017 -1.355", "Si 0.546 -0.321 -0.477", "F 0.492 -1.896 -1.048", "N 0.668 1.448 0.308", "Si 2.247 2.310 0.131", "N 3.425 1.273 0.827", "Si 3.452 -0.443 0.903", "N 1.717 -0.938 0.980", "O -2.691 1.543 -0.608", "O -0.884 -0.769 0.652", "P -1.367 -0.334 2.159", "O -0.200 0.408 2.753", "O -2.581 0.648 1.849", "O -1.883 -1.539 2.867", "O -2.490 -2.175 -0.493", "O -0.525 0.307 -1.648", "O -2.056 -1.610 -3.059", "H 0.423 1.371 1.317", "H 2.397 2.648 -1.294", "H 2.175 3.546 0.939", "H 4.088 1.739 1.451", "H 4.103 -0.844 2.167", "H 4.060 -1.165 -0.227", "H 1.310 -0.621 1.877", "H -1.911 1.118 -1.058", "H -2.595 1.056 0.924", "H -1.672 -1.450 0.096", "H -0.079 2.019 -0.103", "H 1.635 -1.962 0.998", "H -2.422 -2.005 -1.476", "H -3.389 -1.919 -0.227", "H -1.675 -2.333 -3.584", "H -0.928 -0.362 -2.237", "H -2.562 2.498 -0.713", "H -2.792 -1.265 -3.591"], "intermediate 8": ["F 0.616 -1.883 -1.321", "Si 0.365 -0.241 -1.127", "F 1.234 0.135 -2.530", "N 0.146 1.648 -0.786", "Si 1.242 2.777 -1.684", "N 2.839 2.278 -1.300", "Si 3.433 0.709 -0.938", "N 2.050 -0.137 -0.136", "O -2.135 -2.986 3.030", "O -0.429 -0.663 0.552", "P -0.526 0.070 2.031", "O -0.344 -0.965 3.094", "O 0.461 1.196 1.961", "O -2.025 0.575 2.050", "O -1.858 -2.662 0.407", "O -1.180 -0.242 -1.862", "O -3.175 0.736 -0.278", "H 0.246 1.815 0.237", "H 0.838 2.723 -3.099", "H 1.024 4.134 -1.141", "H 3.484 3.041 -1.082", "H 4.528 0.832 0.047", "H 3.856 -0.137 -2.067", "H 1.866 0.315 0.777", "H -1.461 -2.269 3.174", "H -1.749 -3.787 3.416", "H -1.051 -1.563 0.467", "H -0.828 1.891 -1.001", "H 2.308 -1.104 0.095", "H -1.376 -3.400 0.001", "H -2.014 -2.921 1.362", "H -2.534 0.311 -0.904", "H -1.410 -1.073 -2.299", "H -2.478 0.676 1.144", "H -3.964 0.172 -0.290"], "saddle 9": ["F 0.772 -1.718 -1.976", "Si 0.508 -0.100 -1.710", "F 1.309 0.424 -3.032", "N 0.188 1.711 -1.105", "Si 1.388 3.000 -1.534", "N 2.906 2.373 -1.032", "Si 3.425 0.751 -0.848", "N 1.888 -0.141 -0.434", "O -1.896 -3.055 3.555", "O -0.505 -1.071 0.704", "P -0.614 -0.092 1.968", "O -0.396 -0.818 3.264", "O 0.347 1.025 1.627", "O -2.124 0.418 1.969", "O -2.137 -3.125 0.844", "O -1.124 -0.205 -2.007", "O -3.082 0.983 -0.426", "H 0.082 1.674 -0.063", "H 1.223 3.232 -2.980", "H 1.061 4.213 -0.762", "H 3.583 3.079 -0.730", "H 4.341 0.622 0.299", "H 3.956 0.080 -2.047", "H 1.520 0.248 0.468", "H -1.318 -2.246 3.521", "H -1.340 -3.749 3.940", "H -1.124 -1.868 0.705", "H -0.732 1.997 -1.461", "H 2.104 -1.125 -0.232", "H -1.764 -3.938 0.471", "H -2.095 -3.242 1.830", "H -2.472 0.517 -1.042", "H -1.439 -1.089 -2.249", "H -2.490 0.665 1.065", "H -3.949 0.569 -0.560"], "intermediate 9": ["F -0.772 -0.259 -2.940", "Si -0.050 0.363 -1.561", "F 1.139 1.141 -2.446", "N 0.751 1.150 0.041", "Si -0.273 1.300 1.525", "N -1.725 2.092 1.057", "Si -2.522 2.084 -0.462", "N -1.205 1.922 -1.701", "O 3.521 -1.030 -0.979", "O -2.863 -2.172 -1.210", "P -1.771 -1.825 -0.256", "O -0.555 -2.733 -0.194", "O -2.336 -1.768 1.249", "O -1.232 -0.353 -0.499", "O 2.699 -0.535 1.525", "O 1.012 -1.097 -1.436", "O 1.116 -2.695 1.958", "H 1.153 2.063 -0.204", "H 0.447 2.189 2.462", "H -0.391 -0.042 2.103", "H -2.012 2.851 1.678", "H -3.508 1.028 -0.732", "H -3.144 3.411 -0.658", "H -1.615 1.876 -2.642", "H 1.568 0.583 0.326", "H 3.427 -0.815 -0.015", "H 2.029 -1.054 -1.308", "H 0.469 -2.712 1.208", "H -3.214 -1.357 1.318", "H 0.595 -1.869 -0.935", "H 0.572 -2.595 2.754", "H 3.959 -0.263 -1.380", "H 3.226 -0.335 2.312", "H -0.639 2.781 -1.714", "H 2.140 -1.325 1.755"]}, "notes_on_the_results": {"doubts": ["For saddle 1: the surface is so flat that the vibrations don't confirm it as a saddle."]}, "run_times": ["search by a learned potential (OrbMol-v2) plus a model of solvation (35 atoms): 1,089 s on 32 vCPUs (AMD EPYC).", "convergence of saddles, with the descents to their ends, by B3LYP-D4 in C-PCM water, in PySCF, 15 runs (35 atoms): 770 to 3,138 s each on 16 vCPUs (AMD EPYC, Intel Xeon).", "relaxation of the lowest candidates by B3LYP-D4 in C-PCM water, in PySCF, 11 runs (35 atoms): 446 to 1,726 s each on 16 vCPUs (AMD EPYC, Intel Xeon).", "vibrations by B3LYP-D4 in C-PCM water, in PySCF, 40 runs (35 atoms): 621 to 1,364 s each on 32 vCPUs (AMD EPYC, Intel Xeon).", "def2-TZVPD single points in PySCF, in four functionals in SMD water, and in ωB97M-V also in C-PCM and a vacuum, 24 runs (35 atoms): 1,353 to 2,145 s each on 8 vCPUs (AMD EPYC, Intel Xeon).", "search by a learned potential (OrbMol-v2) plus a model of solvation, 3 runs (15 to 20 atoms): 123 to 636 s each on 16 vCPUs (AMD EPYC, Intel Xeon).", "relaxation of the lowest candidates by B3LYP-D4 in C-PCM water, in PySCF, 3 runs (15 to 20 atoms): 96 to 295 s each on 8 vCPUs (AMD EPYC, Intel Xeon).", "vibrations by B3LYP-D4 in C-PCM water, in PySCF, 3 runs (15 to 20 atoms): 188 to 400 s each on 16 vCPUs (AMD EPYC, Intel Xeon).", "search by a learned potential (OrbMol-v2) plus a model of solvation (3 atoms): 10 s on 4 vCPUs (AMD EPYC).", "relaxation of the lowest candidates by B3LYP-D4 in C-PCM water, in PySCF (3 atoms): 17 s on 4 vCPUs (AMD EPYC).", "vibrations by B3LYP-D4 in C-PCM water, in PySCF (3 atoms): 7 s on 4 vCPUs (AMD EPYC).", "def2-TZVPD single points in PySCF, in four functionals in SMD water, and in ωB97M-V also in C-PCM and a vacuum, 4 runs (3 to 20 atoms): 18 to 464 s each on 4 vCPUs (AMD EPYC, Intel Xeon)."]}